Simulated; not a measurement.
{"material": "amorphous Sb₂₆Te₅₃Se₂₁", "family": "selector and phase-change alloys", "design": {"base": "Te", "second": "Se", "second_percent": 21, "third": "Sb", "third_percent": 26, "fourth": null, "fourth_percent": 0}, "nominal_atomic_percent": {"Sb": 26.0, "Se": 21.0, "Te": 53.0}, "method": "A learned potential (a NEP) cooled 6 melts of about 100 atoms (starting temperature 1200 K) at 0.7 K/ps, under 0.3 GPa, and another, PET-MAD, annealed them. r²SCAN+rVV10 then relaxed each glass's atoms and volume at 0 K. The melts were cooled under a load, which was chosen to bring six trial glasses near their measured densities. So fast a quench leaves more disorder than a real glass has, and the composition may really crystallise or unmix. The cells were relaxed in r²SCAN+rVV10 at one k-point, without spin, first by VASP and then more tightly by our DFT code, which moved a cell's atoms by up to 1.20 Å. The density, the neighbours, the spectrum and HSE06's levels are our DFT code's, of the cells as it left them. The moduli, the formation energy and any dielectric constant are VASP's, of the cells as VASP had left them. A cell counts as relaxed if no force is over 0.15 eV/Å. A learned potential proposes how the ions follow a strain or a field, and directions in which it slides are pinned. That can leave one cell's modulus a fifth too high. The moduli are Voigt's averages, an upper bound. Neighbours are counted within 0.4 Å of the sum of their covalent radii but not across four-membered rings, and their means are over the atoms. The mean bond length averages each kind of bond's median. The formation energy is from the elements' crystals and molecules, whose runs had their own cutoff and k-meshes, with no correction. The electrons' responses are plain r²SCAN's. The spectrum is our DFT code's, of independent electrons on a 2×2×2 mesh, with the empty bands raised by HSE06's shift. Tauc's line is fitted where α is 100,000 to 400,000 per cm. The index is at 1550 nm, from that spectrum alone. The index leaves out the defects' absorption, below the Tauc gap or under 0.25 eV in r²SCAN. From that cut up to the foot of the range of Tauc's fit, or to 0.2 eV above the cut if that is higher, ε₂ is capped by a curve of Tauc's form, (1 − cut/E)², which is scaled to meet the spectrum there, so that ε₂ falls to zero with no step. That shape is a choice. The index's standard error holds the cut and the cap still. A nearly gapless cell's index can be a fifth from the others'. In plain r²SCAN the mean gap of the cells is 0.55 eV at Γ, but 0.35 eV on the spectrum's mesh, so a gap at Γ can overstate a cell's band gap.", "check_against_measurements": {"summary": "Against measurements on chalcogenide films and glasses, this method's mean error, and its root-mean-square error in a change, were: density 3% low and 4% (32 cases, and 1 with no value); Young's modulus 14% low and 20% (32 cases); index 7% high and 11% (18 cases); dielectric constant κ 4% high and 24% (8 cases, and 2 with no value); Tauc gap 22% low and 29% (27 cases). Over amorphous materials of all sorts, they were 1% high and 2% for 50 bond lengths, and 1% high and 13% for 53 coordination numbers. Between like materials the Tauc gap did no better than predicting no change. There were too few cases to judge dielectric constant κ. No formation energy or thermal conductivity was compared. The check didn't have the cap on the spectrum, or our DFT code's relaxation, spectra and levels, so the errors with those are untested.", "properties": {"density": {"bar": "met", "least_change_taken_as_resolved": "10%"}, "Young's modulus": {"bar": "missed, with an error in a change of 20%, against a bar of 13% and 44% for predicting no change", "least_change_taken_as_resolved": "22%"}, "refractive index": {"bar": "missed, with an error in a change of 11%, against a bar of 3.5% and 22% for predicting no change", "least_change_taken_as_resolved": "13%"}, "mean bond length": {"bar": "missed, with an error in a change of 2.7% among films, against a bar of 2% and 22% for predicting no change", "least_change_taken_as_resolved": "4%"}, "mean coordination number": {"bar": "missed, with an error in a change of 13% (15% among films), against a bar of 10% and 69% for predicting no change", "least_change_taken_as_resolved": "17%"}}, "failed": {"Tauc gap, between like materials": "an error in a change of 29%, against a bar of 9% and 24% for predicting no change"}}, "caution": "Some of these results are doubtful; see the notes after them.", "density_g_per_cm3": {"mean": 5.611, "standard_error": 0.022, "cells": 5}, "youngs_modulus_gpa": null, "refractive_index": {"mean": 4.532, "standard_error": 0.052, "cells": 5}, "tauc_gap_ev": {"mean": 0.697, "standard_error": 0.026, "cells": 5}, "mean_coordination": {"mean": 2.528, "standard_error": 0.022, "cells": 5}, "mean_bond_length_angstrom": {"mean": 2.793, "standard_error": 0.006, "cells": 5}, "formation_energy_ev_per_atom": {"mean": -0.02, "standard_error": 0.002, "cells": 5}, "reuss_lower_bound_on_youngs_modulus_gpa": null, "neighbours": {"Sb": {"Se": {"number": 1.569, "median_distance_angstrom": 2.647}, "Te": {"number": 1.769, "median_distance_angstrom": 2.909}}, "Se": {"Sb": {"number": 1.943, "median_distance_angstrom": 2.647}, "Te": {"number": 0.2, "median_distance_angstrom": 2.611}}, "Te": {"Sb": {"number": 0.868, "median_distance_angstrom": 2.909}, "Se": {"number": 0.079, "median_distance_angstrom": 2.611}, "Te": {"number": 1.328, "median_distance_angstrom": 2.834}}}, "spectrum": {"note": "Near and below the gap it includes the defect states that so fast a quench leaves. There one cell's transition can dominate, and so coarse a mesh can exaggerate it.", "photon_energy_ev": [0.2, 0.7, 1.2, 1.7, 2.2, 2.7, 3.2, 3.7], "epsilon_2": [0.0, 1.809, 7.745, 14.632, 18.841, 19.268, 17.042, 13.731]}, "each_cells_hse06_gap_between_levels_at_gamma_ev": [0.479, 0.714, 0.829, 1.066, 0.834], "hse06_shift_of_the_spectrum_ev": 0.3, "each_cells_refractive_index": [4.474, 4.46, 4.555, 4.446, 4.722], "notes_on_the_results": {"why_null": "Values of youngs_modulus_gpa and reuss_lower_bound_on_youngs_modulus_gpa that aren't known to be sound are left out.", "remarks": ["1 of the 6 melts ended with crystallites or stacked layers, and is left out.", "Cell 1 gave no response to a field. As VASP had left it, its gap in r²SCAN is under 0.25 eV, which is too narrow for a finite field.", "Cell 2 gave no response to a field. As VASP had left it, its gap in r²SCAN is under 0.25 eV, which is too narrow for a finite field.", "Cell 3 gave no response to a field. The electrons didn't reach self-consistency.", "Cell 4 gave no response to a field. The electrons didn't reach self-consistency.", "Cell 4 gave no elastic constants. They came out unstable, which this method's noise can cause.", "HSE06's highest filled and lowest empty levels at Γ may be a defect's.", "HSE06's shift is how much further apart it puts the six levels on each side of the gap, on average, than r²SCAN does.", "Tauc's line is fitted to the cells' mean r²SCAN spectrum of independent electrons, raised by HSE06's shift, where α is 100,000 to 400,000 cm⁻¹.", "The cells that have a spectrum have a mean density of 5.611 g/cm³.", "These cells' mean spectrum absorbs at the index's wavelength (α is about 20,000 cm⁻¹, before any cap), so that figure is the real part.", "The index depends on the place and the shape of its cut. With a linear ramp from 0.2 eV below the cut to 0.2 eV above it, in place of the cap, it would be 4.510."]}, "run_times": ["melt and quench on a learned NEP in LAMMPS, and an anneal on PET-MAD-S 1.6, 6 runs (100 atoms): 1,095 to 1,361 s each on 4 vCPUs (AMD EPYC).", "r²SCAN+rVV10 relaxation in our DFT code, 5 runs (100 atoms): 224 to 495 s each on 8 vCPUs (AMD EPYC, Intel Xeon).", "r²SCAN optical spectrum and HSE06 levels in our DFT code, 5 runs (100 atoms): 142 to 341 s each on 16 vCPUs (AMD EPYC, Intel Xeon)."]}